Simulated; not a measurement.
{"formula": "Y3SbO7", "space_group": "Cmcm", "property": "shifts of the vibrations at Γ with pressure", "method": {"name": "harmonic modes at Γ, from force constants by perturbation theory in r²SCAN, in cells with 2% less and more volume, with the shape and atoms relaxed", "program": "The DFT code, with our own scripts for the modes and their slopes", "known_error": "In our tests on 14 insulators without moments, half of 62 measured slopes, all under 10 cm⁻¹ per GPa, were met within 0.4, and nine in ten within 1.1."}, "notes": ["A Grüneisen parameter is −d ln ν/d ln V, and a slope is that times the frequency over the bulk modulus, both at zero pressure and 0 K.", "Under 50 cm⁻¹ neither a Grüneisen parameter nor a slope counts as a value, since a small error in the forces can change them much.", "In our tests, two codes' Grüneisen parameters differed by up to 0.15 for lines above 170 cm⁻¹, and mostly by up to 0.4 for those from 90 to 150, and none under 90 was compared. For a line near 90 cm⁻¹ that pressure softens fast, they were −5.9 and −4.4.", "Polar modes are taken at their transverse frequencies.", "The values leave out spin–orbit coupling.", "The remaining notes are on the crystal's structure and ground state.", "The gap in r²SCAN is typically 20 to 30% too narrow, by our tests."], "caution": "The crystal's structure or ground state is in some doubt; see the notes after the results.", "values": {"highest_mode_slope_cm-1_per_GPa": 5.5, "highest_mode_gruneisen_parameter": 1.16, "least_gruneisen_parameter_of_modes_from_50_cm-1": 0.2, "modes": [{"frequency_cm-1": 50, "symmetry": "Au", "allowed_in": "neither Raman nor infrared", "gruneisen_parameter": null, "slope_cm-1_per_GPa": null, "kinetic_energy_and_motion": "Y 91%"}, {"frequency_cm-1": 56, "symmetry": "B3u", "allowed_in": "infrared", "gruneisen_parameter": 20.5, "slope_cm-1_per_GPa": 6.8, "kinetic_energy_and_motion": "Y 84%"}, {"frequency_cm-1": 110, "symmetry": "B1u", "allowed_in": "infrared", "gruneisen_parameter": 4.5, "slope_cm-1_per_GPa": 2.9, "kinetic_energy_and_motion": "Y 87%"}, {"frequency_cm-1": 115, "symmetry": "B2u", "allowed_in": "infrared", "gruneisen_parameter": 1.2, "slope_cm-1_per_GPa": 0.8, "kinetic_energy_and_motion": "Y 62%, Sb 24%"}, {"frequency_cm-1": 120, "symmetry": "Au", "allowed_in": "neither Raman nor infrared", "gruneisen_parameter": 0.2, "slope_cm-1_per_GPa": 0.1, "kinetic_energy_and_motion": "Y 77%"}, {"frequency_cm-1": 137, "symmetry": "B1g", "allowed_in": "Raman", "gruneisen_parameter": 1.1, "slope_cm-1_per_GPa": 0.9, "kinetic_energy_and_motion": "Y 88%"}, {"frequency_cm-1": 149, "symmetry": "B2g", "allowed_in": "Raman", "gruneisen_parameter": 1.9, "slope_cm-1_per_GPa": 1.6, "kinetic_energy_and_motion": "O 86%"}, {"frequency_cm-1": 154, "symmetry": "B1u", "allowed_in": "infrared", "gruneisen_parameter": 1.7, "slope_cm-1_per_GPa": 1.5, "kinetic_energy_and_motion": "Y 46%, Sb 31%, O 23%"}, {"frequency_cm-1": 155, "symmetry": "B1g", "allowed_in": "Raman", "gruneisen_parameter": 1.3, "slope_cm-1_per_GPa": 1.2, "kinetic_energy_and_motion": "Y 55%, O 45%"}, {"frequency_cm-1": 164, "symmetry": "B1u", "allowed_in": "infrared", "gruneisen_parameter": 2.0, "slope_cm-1_per_GPa": 1.9, "kinetic_energy_and_motion": "Sb 39%, O 35%, Y 26%"}, {"frequency_cm-1": 165, "symmetry": "B3u", "allowed_in": "infrared", "gruneisen_parameter": 1.2, "slope_cm-1_per_GPa": 1.2, "kinetic_energy_and_motion": "Y 78%"}, {"frequency_cm-1": 169, "symmetry": "Au", "allowed_in": "neither Raman nor infrared", "gruneisen_parameter": 1.2, "slope_cm-1_per_GPa": 1.2, "kinetic_energy_and_motion": "Sb 51%, O 29%, Y 20%"}, {"frequency_cm-1": 176, "symmetry": "B1u", "allowed_in": "infrared", "gruneisen_parameter": 1.62, "slope_cm-1_per_GPa": 1.7, "kinetic_energy_and_motion": "Y 71%, Sb 27%"}, {"frequency_cm-1": 176, "symmetry": "Ag", "allowed_in": "Raman", "gruneisen_parameter": 1.87, "slope_cm-1_per_GPa": 1.9, "kinetic_energy_and_motion": "Y 93%"}, {"frequency_cm-1": 193, "symmetry": "B1g", "allowed_in": "Raman", "gruneisen_parameter": 2.36, "slope_cm-1_per_GPa": 2.7, "kinetic_energy_and_motion": "O 51%, Y 49%"}, {"frequency_cm-1": 197, "symmetry": "B3u", "allowed_in": "infrared", "gruneisen_parameter": 1.28, "slope_cm-1_per_GPa": 1.5, "kinetic_energy_and_motion": "Y 57%, O 23%, Sb 20%"}, {"frequency_cm-1": 210, "symmetry": "B2u", "allowed_in": "infrared", "gruneisen_parameter": 1.79, "slope_cm-1_per_GPa": 2.2, "kinetic_energy_and_motion": "Y 64%, O 35%"}, {"frequency_cm-1": 222, "symmetry": "B2g", "allowed_in": "Raman", "gruneisen_parameter": 2.22, "slope_cm-1_per_GPa": 2.9, "kinetic_energy_and_motion": "Y 84%, O 16%"}, {"frequency_cm-1": 228, "symmetry": "B2u", "allowed_in": "infrared", "gruneisen_parameter": 1.88, "slope_cm-1_per_GPa": 2.5, "kinetic_energy_and_motion": "Y 65%, O 24%"}, {"frequency_cm-1": 230, "symmetry": "B3g", "allowed_in": "Raman", "gruneisen_parameter": 1.73, "slope_cm-1_per_GPa": 2.4, "kinetic_energy_and_motion": "Y 92%"}, {"frequency_cm-1": 239, "symmetry": "B1g", "allowed_in": "Raman", "gruneisen_parameter": 2.14, "slope_cm-1_per_GPa": 3.0, "kinetic_energy_and_motion": "O 99%"}, {"frequency_cm-1": 241, "symmetry": "Ag", "allowed_in": "Raman", "gruneisen_parameter": 0.81, "slope_cm-1_per_GPa": 1.1, "kinetic_energy_and_motion": "Y 83%, O 17%"}, {"frequency_cm-1": 243, "symmetry": "B1u", "allowed_in": "infrared", "gruneisen_parameter": 1.18, "slope_cm-1_per_GPa": 1.7, "kinetic_energy_and_motion": "O 68%, Sb 31%"}, {"frequency_cm-1": 257, "symmetry": "B2u", "allowed_in": "infrared", "gruneisen_parameter": 1.77, "slope_cm-1_per_GPa": 2.7, "kinetic_energy_and_motion": "Y 44%, O 29%, Sb 26%"}, {"frequency_cm-1": 275, "symmetry": "B2u", "allowed_in": "infrared", "gruneisen_parameter": 0.98, "slope_cm-1_per_GPa": 1.6, "kinetic_energy_and_motion": "Sb 65%, Y 20%, O 15%"}, {"frequency_cm-1": 281, "symmetry": "B1u", "allowed_in": "infrared", "gruneisen_parameter": 2.06, "slope_cm-1_per_GPa": 3.4, "kinetic_energy_and_motion": "O 84%"}, {"frequency_cm-1": 293, "symmetry": "B3u", "allowed_in": "infrared", "gruneisen_parameter": 1.79, "slope_cm-1_per_GPa": 3.1, "kinetic_energy_and_motion": "O 95%"}, {"frequency_cm-1": 306, "symmetry": "Ag", "allowed_in": "Raman", "gruneisen_parameter": 1.78, "slope_cm-1_per_GPa": 3.2, "kinetic_energy_and_motion": "O 99%"}, {"frequency_cm-1": 314, "symmetry": "B3g", "allowed_in": "Raman", "gruneisen_parameter": 1.6, "slope_cm-1_per_GPa": 3.0, "kinetic_energy_and_motion": "O 98%"}, {"frequency_cm-1": 315, "symmetry": "B2u", "allowed_in": "infrared", "gruneisen_parameter": 1.97, "slope_cm-1_per_GPa": 3.6, "kinetic_energy_and_motion": "O 77%, Y 20%"}, {"frequency_cm-1": 326, "symmetry": "B2u", "allowed_in": "infrared", "gruneisen_parameter": 1.09, "slope_cm-1_per_GPa": 2.1, "kinetic_energy_and_motion": "Y 63%, O 35%"}, {"frequency_cm-1": 336, "symmetry": "Au", "allowed_in": "neither Raman nor infrared", "gruneisen_parameter": 1.53, "slope_cm-1_per_GPa": 3.0, "kinetic_energy_and_motion": "O 93%"}, {"frequency_cm-1": 341, "symmetry": "Ag", "allowed_in": "Raman", "gruneisen_parameter": 2.02, "slope_cm-1_per_GPa": 4.1, "kinetic_energy_and_motion": "O 78%, Y 22%"}, {"frequency_cm-1": 348, "symmetry": "B1u", "allowed_in": "infrared", "gruneisen_parameter": 1.23, "slope_cm-1_per_GPa": 2.5, "kinetic_energy_and_motion": "O 84%, Sb 15%"}, {"frequency_cm-1": 354, "symmetry": "B3u", "allowed_in": "infrared", "gruneisen_parameter": 1.01, "slope_cm-1_per_GPa": 2.1, "kinetic_energy_and_motion": "O 81%"}, {"frequency_cm-1": 356, "symmetry": "B3g", "allowed_in": "Raman", "gruneisen_parameter": 1.18, "slope_cm-1_per_GPa": 2.5, "kinetic_energy_and_motion": "O 99%"}, {"frequency_cm-1": 369, "symmetry": "Au", "allowed_in": "neither Raman nor infrared", "gruneisen_parameter": 0.8, "slope_cm-1_per_GPa": 1.7, "kinetic_energy_and_motion": "O 63%, Sb 30%"}, {"frequency_cm-1": 374, "symmetry": "B1u", "allowed_in": "infrared", "gruneisen_parameter": 1.45, "slope_cm-1_per_GPa": 3.2, "kinetic_energy_and_motion": "O 92%"}, {"frequency_cm-1": 380, "symmetry": "B2g", "allowed_in": "Raman", "gruneisen_parameter": 1.22, "slope_cm-1_per_GPa": 2.7, "kinetic_energy_and_motion": "O 99%"}, {"frequency_cm-1": 381, "symmetry": "B3g", "allowed_in": "Raman", "gruneisen_parameter": 1.44, "slope_cm-1_per_GPa": 3.2, "kinetic_energy_and_motion": "O 100%"}, {"frequency_cm-1": 382, "symmetry": "Ag", "allowed_in": "Raman", "gruneisen_parameter": 1.1, "slope_cm-1_per_GPa": 2.5, "kinetic_energy_and_motion": "O 99%"}, {"frequency_cm-1": 385, "symmetry": "B3u", "allowed_in": "infrared", "gruneisen_parameter": 1.75, "slope_cm-1_per_GPa": 4.0, "kinetic_energy_and_motion": "O 76%, Sb 17%"}, {"frequency_cm-1": 408, "symmetry": "B1g", "allowed_in": "Raman", "gruneisen_parameter": 1.8, "slope_cm-1_per_GPa": 4.3, "kinetic_energy_and_motion": "O 95%"}, {"frequency_cm-1": 436, "symmetry": "B2u", "allowed_in": "infrared", "gruneisen_parameter": 1.03, "slope_cm-1_per_GPa": 2.6, "kinetic_energy_and_motion": "O 75%, Sb 23%"}, {"frequency_cm-1": 455, "symmetry": "Ag", "allowed_in": "Raman", "gruneisen_parameter": 1.05, "slope_cm-1_per_GPa": 2.8, "kinetic_energy_and_motion": "O 100%"}, {"frequency_cm-1": 460, "symmetry": "B2u", "allowed_in": "infrared", "gruneisen_parameter": 1.09, "slope_cm-1_per_GPa": 3.0, "kinetic_energy_and_motion": "O 97%"}, {"frequency_cm-1": 471, "symmetry": "B3g", "allowed_in": "Raman", "gruneisen_parameter": 1.14, "slope_cm-1_per_GPa": 3.2, "kinetic_energy_and_motion": "O 96%"}, {"frequency_cm-1": 478, "symmetry": "B1g", "allowed_in": "Raman", "gruneisen_parameter": 1.36, "slope_cm-1_per_GPa": 3.8, "kinetic_energy_and_motion": "O 99%"}, {"frequency_cm-1": 480, "symmetry": "B3u", "allowed_in": "infrared", "gruneisen_parameter": 1.28, "slope_cm-1_per_GPa": 3.6, "kinetic_energy_and_motion": "O 88%"}, {"frequency_cm-1": 497, "symmetry": "B1g", "allowed_in": "Raman", "gruneisen_parameter": 1.49, "slope_cm-1_per_GPa": 4.4, "kinetic_energy_and_motion": "O 100%"}, {"frequency_cm-1": 510, "symmetry": "B2u", "allowed_in": "infrared", "gruneisen_parameter": 1.08, "slope_cm-1_per_GPa": 3.3, "kinetic_energy_and_motion": "O 83%"}, {"frequency_cm-1": 527, "symmetry": "B3u", "allowed_in": "infrared", "gruneisen_parameter": 1.31, "slope_cm-1_per_GPa": 4.1, "kinetic_energy_and_motion": "O 98%"}, {"frequency_cm-1": 536, "symmetry": "Ag", "allowed_in": "Raman", "gruneisen_parameter": 1.13, "slope_cm-1_per_GPa": 3.6, "kinetic_energy_and_motion": "O 100%"}, {"frequency_cm-1": 599, "symmetry": "B1u", "allowed_in": "infrared", "gruneisen_parameter": 1.53, "slope_cm-1_per_GPa": 5.4, "kinetic_energy_and_motion": "O 90%; stretches Sb–O"}, {"frequency_cm-1": 614, "symmetry": "B2g", "allowed_in": "Raman", "gruneisen_parameter": 1.38, "slope_cm-1_per_GPa": 5.0, "kinetic_energy_and_motion": "O 100%; stretches Sb–O"}, {"frequency_cm-1": 636, "symmetry": "B3g", "allowed_in": "Raman", "gruneisen_parameter": 1.37, "slope_cm-1_per_GPa": 5.1, "kinetic_energy_and_motion": "O 100%; stretches Sb–O"}, {"frequency_cm-1": 646, "symmetry": "B2u", "allowed_in": "infrared", "gruneisen_parameter": 1.32, "slope_cm-1_per_GPa": 5.0, "kinetic_energy_and_motion": "O 93%; stretches Sb–O"}, {"frequency_cm-1": 652, "symmetry": "Au", "allowed_in": "neither Raman nor infrared", "gruneisen_parameter": 1.46, "slope_cm-1_per_GPa": 5.6, "kinetic_energy_and_motion": "O 93%; stretches Sb–O"}, {"frequency_cm-1": 672, "symmetry": "B3u", "allowed_in": "infrared", "gruneisen_parameter": 1.38, "slope_cm-1_per_GPa": 5.5, "kinetic_energy_and_motion": "O 95%; stretches Sb–O"}, {"frequency_cm-1": 680, "symmetry": "B1g", "allowed_in": "Raman", "gruneisen_parameter": 1.17, "slope_cm-1_per_GPa": 4.7, "kinetic_energy_and_motion": "O 100%; stretches Sb–O"}, {"frequency_cm-1": 726, "symmetry": "Ag", "allowed_in": "Raman", "gruneisen_parameter": 1.18, "slope_cm-1_per_GPa": 5.1, "kinetic_energy_and_motion": "O 100%; stretches Sb–O"}, {"frequency_cm-1": 745, "symmetry": "B1u", "allowed_in": "infrared", "gruneisen_parameter": 1.33, "slope_cm-1_per_GPa": 5.8, "kinetic_energy_and_motion": "O 96%; stretches Sb–O"}, {"frequency_cm-1": 798, "symmetry": "B3g", "allowed_in": "Raman", "gruneisen_parameter": 1.16, "slope_cm-1_per_GPa": 5.5, "kinetic_energy_and_motion": "O 99%; stretches Sb–O"}], "bulk_modulus_GPa": 169, "percent_change_of_axes_for_1_percent_of_volume": {"a": 0.41, "b": 0.31, "c": 0.28}}, "structure": {"cell": {"a": 7.422, "b": 10.495, "c": 7.462}, "sites": [["Y", "4a", 0, 0, 0], ["Y", "8g", 0.2343, 0.2656, 0.25], ["Sb", "4b", 0, 0.5, 0], ["O", "4c", 0, 0.1376, 0.25], ["O", "4c", 0, 0.4322, 0.25], ["O", "4c", 0, 0.8703, 0.25], ["O", "16h", 0.1959, 0.3755, 0.5299]], "relaxed_in": "r²SCAN", "starting_structure": "a calculated one from the Materials Project"}, "ground_state": {"method": "r²SCAN", "program": "dft", "energy_above_hull_meV_per_atom": 0, "magnetic_order": "none"}, "notes_on_the_results": {"notes": ["A separate calculation of its harmonic spectrum, by frozen waves, found no imaginary mode at its own wavevectors.", "The remaining notes are on the crystal's structure and ground state.", "Learned potentials relaxed some other structures of this formula and put them higher, and DFT didn't calculate them, so one may still be lower."]}, "run_times": {"this_property": ["r²SCAN relaxation in a fixed cell, 6 runs (22 atoms, 128 k-points): from 11 s (1 step) to 19 s (4 steps) on 16 vCPUs, summing to 87 s.", "r²SCAN DFPT Γ-point phonons with their ground state, 3 runs (22 atoms, 36 k-points): 35 to 36 s each on 16 vCPUs (AMD EPYC), summing to 1.8 min.", "Together these used 51 vCPU-minutes."]}}